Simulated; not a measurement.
{"material": "amorphous SiO₂/largely crystalline HfO₂ with an oxide layer of 50% Mg and 50% Sc, at 10.9×10¹⁴ cations/cm²", "family": "thinner and thicker dipole layers between amorphous silica and largely crystalline hafnia", "design": {"dopant": "Sc", "codopant": "Mg", "share": 50, "cations": 12}, "added_cations_1e14_per_cm2": {"Mg": 5.44, "Sc": 5.44}, "method": "Learned potentials made this structure. NEP89 quenched the two films, and PET-MAD relaxed them, and then, with every mass set to 25 u, melted the middle of the stack at 5000 K, held it at 3200 K for 4.5 ps, cooled it to 1400 K in 9 ps and then to 100 K, and relaxed it. r²SCAN at 500 eV (PAW, Γ point, dipole correction) then relaxed it for up to 12 steps, towards 0.12 eV/Å. Atoms tagged 0 stayed where the potentials put them, and those tagged 2 moved as one body. The undoped stacks' and crystalline oxides' values were calculated beforehand in the DFT code, with the same PAW files. A threshold shift is the vacuum step of a blank, which is the same stack with a layer of HfO₂, less this stack's. The blank's layer has as many cations as this one. What HSE06 adds to the blank is taken from a blank with eight. No cell was tested for whether bonds still join the silica to the hafnia.", "check_against_measurements": "At this dose the method failed its check. With La, Al and Y, mean shifts from the blank were 0.37 V off, where predicting no shift gives 0.29, though the three came out in the measured order. From the stack with no layer, which wasn't the check's zero, they were 0.20 V off. The measured values were interpolated or scaled from other doses, and the other elements and quantities are unchecked at this one. Measured with Mg alone, in other stacks: −0.2 V (Ritzenthaler et al., ICICDT 2015) and −0.5 V (Sato et al., VLSI Symposium 2008), both at unknown doses. Measured with Sc alone, in other stacks: −0.05 V for a whole film of its oxide, with fixed charge taken out (Adachi et al., ECS Transactions 11(4), 157, 2007).", "limits": "There is no silicon channel, gate metal or fixed charge, and the layer was put at the interface by hand. The potentials have no explicit long-range electrostatics. PET-MAD's energies favour large dipoles more than r²SCAN's do, so it probably exaggerates differences between layers. The slab's free faces can set its gap. The melt's height is fixed by an assumed volume for each oxide, which the added thickness mostly repeats.", "note": "This is one small glass. Its step scatters from glass to glass by 0.6 to 1.2 V, depending on the layer, so only the mean of many is a prediction. A state's shares are as the DFT code divides it among the atoms, and another division would give other shares.", "zero_of_the_shifts": "The blank only adds HfO₂ to HfO₂, which should shift nothing, yet its vacuum step lies 0.41 ± 0.05 V from that of the stack with no layer, for an unknown cause. So the zero of these shifts is unsure by about that much, and those from the blank were mostly more negative than the measured ones.", "threshold_shift_of_all_cells_V": {"mean": -0.558, "standard_error": 0.078, "cells": 127, "mean_from_the_stack_with_no_layer": -0.146}, "r2SCAN": {"vacuum_step_hafnia_less_silica_eV": -0.54, "slab_gap_eV": 4.349, "highest_filled_state_shares": {"Si": 0.01, "O": 0.95, "Hf": 0.02, "Mg": 0.01, "Sc": 0.01}, "lowest_empty_state_shares": {"Si": 0.12, "O": 0.45, "Hf": 0.01, "Mg": 0.07, "Sc": 0.35}, "threshold_shift_V": -1.18, "largest_force_left_eV_per_angstrom": 0.078, "dopants": {"Mg": {"effective_coordination_number": 3.87, "oxygen_bond_angstrom": 1.988, "share_of_its_oxygens_on_Si": 0.77, "share_of_its_oxygens_on_Hf": 0.32}, "Sc": {"effective_coordination_number": 4.95, "oxygen_bond_angstrom": 2.089, "share_of_its_oxygens_on_Si": 0.59, "share_of_its_oxygens_on_Hf": 0.41}}, "Si_O_Si_bridges": 36, "oxygens_on_one_Si": 24, "O_O_bonds": 0}, "structure_from_the_learned_potentials": {"cell_angstrom": [10.5, 10.5, 30.0], "elements": "Si O O Si Si O O O O Si O O O Si O Si O Si O O O O Si O Si Si Si Si O O Si O O O Si Si Si Si O O O O Si O O O Si O O O O O O O O Si O O O O O O O O O Si O Si O Si O Si O O O Hf O O Hf O Hf Hf Hf O O Hf Hf O Hf O O O Hf O Hf O O O O O Hf Hf O O Hf O Hf O O O O O O Hf Hf O O Hf O O O O O Hf O Hf O O O Hf O Hf O O O Hf Hf O O Hf O O O O Mg Sc O Mg O Sc O O O O Mg O O Mg Mg Mg O O Sc O Sc O Sc Sc O O O", "tags": "011110101110101011011100011100110011010010000101001111111101111000100001212211212121211222211211112122212211112111122122121122222212211212112121111111111111111111111111111", "positions_angstrom": [[6.169, 8.598, 8.835], [0.453, 0.308, 15.771], [9.676, 3.048, 10.258], [7.6, 9.809, 13.32], [6.196, 5.459, 11.24], [3.147, 6.063, 7.075], [1.534, 6.978, 12.12], [7.966, 6.501, 6.332], [5.376, 8.3, 10.191], [9.307, 6.468, 15.449], [5.127, 3.594, 16.69], [3.481, 0.656, 8.495], [5.284, 4.358, 10.406], [1.668, 5.991, 7.766], [5.252, 6.539, 12.02], [1.436, 3.488, 6.466], [1.501, 9.681, 11.286], [2.569, 9.686, 12.424], [7.749, 8.847, 9.026], [4.472, 1.412, 14.978], [5.386, 1.11, 10.486], [9.337, 7.841, 11.031], [9.06, 3.06, 6.812], [9.16, 4.525, 7.456], [2.323, 1.757, 8.683], [10.427, 3.75, 11.524], [2.409, 2.274, 12.872], [1.747, 6.096, 10.789], [2.502, 4.258, 5.453], [5.231, 5.897, 5.675], [8.377, 7.456, 9.818], [0.362, 5.191, 10.854], [0.892, 1.212, 9.204], [1.892, 6.64, 9.245], [5.32, 8.142, 11.797], [5.584, 2.228, 15.895], [6.396, 6.218, 6.819], [0.024, 1.39, 16.952], [6.425, 4.864, 7.756], [9.197, 1.808, 7.845], [9.116, 7.779, 16.441], [5.918, 7.503, 7.675], [6.14, 3.351, 7.179], [2.119, 2.193, 7.13], [5.834, 2.175, 8.249], [3.044, 2.879, 9.666], [3.899, 4.96, 6.103], [6.7, 8.692, 12.483], [10.445, 3.09, 5.872], [4.702, 3.563, 6.43], [1.502, 4.976, 14.628], [3.087, 0.765, 12.647], [2.969, 5.114, 11.026], [9.55, 4.26, 12.781], [1.187, 2.788, 11.922], [3.811, 3.787, 10.778], [3.804, 3.052, 12.286], [9.076, 0.577, 10.192], [7.493, 2.953, 6.297], [0.238, 6.347, 18.857], [7.26, 6.341, 10.331], [9.225, 9.816, 12.958], [6.899, 4.556, 12.346], [9.209, 6.753, 8.663], [0.376, 6.528, 6.845], [5.028, 0.92, 8.914], [3.996, 8.882, 12.309], [9.854, 1.72, 9.328], [5.696, 10.062, 8.414], [9.309, 6.097, 7.215], [1.32, 4.409, 7.826], [0.912, 4.33, 15.993], [7.363, 10.185, 22.729], [7.253, 8.796, 18.624], [2.11, 2.449, 24.495], [5.614, 3.821, 23.019], [2.123, 4.544, 17.062], [3.07, 6.719, 18.451], [3.865, 6.404, 24.122], [2.135, 8.908, 20.806], [2.113, 3.819, 23.022], [3.565, 7.952, 16.899], [9.113, 9.071, 23.022], [5.628, 8.668, 20.945], [5.616, 5.259, 24.546], [7.499, 2.32, 20.427], [0.358, 7.658, 20.463], [7.362, 7.659, 22.538], [0.365, 6.406, 24.122], [0.36, 7.658, 22.538], [9.113, 7.7, 24.495], [9.026, 6.347, 20.745], [2.292, 10.27, 19.062], [5.615, 0.009, 24.545], [2.018, 5.041, 19.138], [0.415, 9.089, 18.876], [9.126, 3.636, 20.907], [9.304, 1.162, 20.391], [2.11, 7.699, 24.497], [3.98, 8.961, 18.932], [2.112, 9.07, 23.023], [7.365, 6.406, 24.121], [3.858, 7.658, 22.539], [10.137, 5.382, 16.336], [0.364, 1.156, 24.12], [0.363, 10.184, 22.732], [0.435, 2.301, 20.339], [5.517, 6.229, 20.12], [0.294, 3.83, 19.001], [2.07, 6.366, 20.715], [0.36, 2.407, 22.536], [5.654, 3.193, 20.854], [7.469, 3.696, 18.901], [9.123, 5.006, 19.311], [7.272, 7.539, 20.349], [9.113, 0.009, 24.545], [3.857, 2.407, 22.536], [5.761, 4.847, 18.586], [0.365, 4.935, 22.732], [2.114, 0.008, 24.546], [2.08, 3.654, 20.85], [5.611, 2.451, 24.491], [1.589, 7.799, 16.138], [3.851, 7.522, 20.378], [2.116, 5.258, 24.547], [3.864, 1.157, 24.12], [9.111, 2.451, 24.491], [3.864, 4.934, 22.732], [5.611, 7.7, 24.493], [9.114, 3.821, 23.02], [2.027, 2.251, 14.4], [7.364, 1.157, 24.118], [3.863, 10.183, 22.732], [10.092, 7.164, 14.183], [3.888, 4.096, 19.121], [5.613, 9.071, 23.021], [3.774, 2.485, 20.404], [7.359, 2.41, 22.535], [7.6, 6.228, 18.548], [5.6, 10.288, 18.272], [9.115, 5.259, 24.545], [9.028, 8.843, 20.805], [7.364, 4.936, 22.73], [5.44, 8.846, 16.731], [10.046, 6.492, 12.315], [7.8, 4.129, 13.944], [4.12, 1.011, 19.106], [3.888, 5.017, 16.136], [9.119, 0.858, 17.513], [2.561, 0.432, 15.2], [7.78, 9.449, 14.882], [6.107, 1.162, 16.983], [2.901, 10.016, 16.981], [6.926, 0.635, 19.588], [7.24, 0.786, 10.821], [1.036, 1.324, 18.282], [5.362, 6.198, 17.185], [10.122, 9.678, 11.2], [0.304, 7.691, 17.487], [5.244, 1.622, 13.111], [6.602, 2.738, 14.686], [3.715, 6.767, 15.224], [9.815, 9.32, 14.879], [0.141, 2.888, 16.251], [8.826, 10.197, 19.125], [7.877, 5.837, 15.075], [1.967, 6.979, 14.328], [6.919, 7.541, 16.941], [2.029, 9.301, 13.939], [2.077, 1.129, 20.584], [6.968, 0.7, 12.76]]}, "structure_after_r2SCAN": {"cell_angstrom": [10.5, 10.5, 30.0], "elements": "Si O O Si Si O O O O Si O O O Si O Si O Si O O O O Si O Si Si Si Si O O Si O O O Si Si Si Si O O O O Si O O O Si O O O O O O O O Si O O O O O O O O O Si O Si O Si O Si O O O Hf O O Hf O Hf Hf Hf O O Hf Hf O Hf O O O Hf O Hf O O O O O Hf Hf O O Hf O Hf O O O O O O Hf Hf O O Hf O O O O O Hf O Hf O O O Hf O Hf O O O Hf Hf O O Hf O O O O Mg Sc O Mg O Sc O O O O Mg O O Mg Mg Mg O O Sc O Sc O Sc Sc O O O", "tags": "011110101110101011011100011100110011010010000101001111111101111000100001212211212121211222211211112122212211112111122122121122222212211212112121111111111111111111111111111", "positions_angstrom": [[6.169, 8.598, 8.835], [0.51, 0.418, 15.504], [9.642, 3.057, 10.226], [7.578, 9.754, 13.269], [6.155, 5.486, 11.178], [3.147, 6.063, 7.075], [1.497, 7.059, 12.015], [7.966, 6.501, 6.332], [5.336, 8.317, 10.165], [9.331, 6.565, 15.32], [5.184, 3.702, 16.386], [3.481, 0.656, 8.495], [5.243, 4.429, 10.295], [1.668, 5.991, 7.766], [5.183, 6.541, 11.962], [1.436, 3.488, 6.466], [1.513, 9.693, 11.076], [2.508, 9.717, 12.276], [7.749, 8.847, 9.026], [4.533, 1.475, 14.736], [5.385, 1.12, 10.493], [9.312, 7.832, 11.015], [9.06, 3.06, 6.812], [9.16, 4.525, 7.456], [2.323, 1.757, 8.683], [10.401, 3.774, 11.474], [2.414, 2.359, 12.789], [1.728, 6.104, 10.761], [2.502, 4.258, 5.453], [5.231, 5.897, 5.675], [8.361, 7.454, 9.803], [0.346, 5.203, 10.8], [0.892, 1.212, 9.204], [1.892, 6.64, 9.245], [5.272, 8.145, 11.768], [5.632, 2.3, 15.655], [6.396, 6.218, 6.819], [0.042, 1.495, 16.668], [6.425, 4.864, 7.756], [9.197, 1.808, 7.845], [9.221, 7.886, 16.292], [5.918, 7.503, 7.675], [6.14, 3.351, 7.179], [2.119, 2.193, 7.13], [5.834, 2.175, 8.249], [3.042, 2.92, 9.603], [3.899, 4.96, 6.103], [6.669, 8.634, 12.447], [10.445, 3.09, 5.872], [4.702, 3.563, 6.43], [1.383, 5.077, 14.33], [2.978, 0.806, 12.56], [2.929, 5.115, 11.048], [9.514, 4.3, 12.711], [1.167, 2.824, 11.856], [3.799, 3.832, 10.707], [3.825, 3.059, 12.178], [9.082, 0.566, 10.168], [7.493, 2.953, 6.297], [0.321, 6.504, 18.561], [7.216, 6.365, 10.274], [9.194, 9.83, 12.872], [6.862, 4.57, 12.258], [9.209, 6.753, 8.663], [0.376, 6.528, 6.845], [5.028, 0.92, 8.914], [3.963, 8.936, 12.263], [9.854, 1.72, 9.328], [5.696, 10.062, 8.414], [9.309, 6.097, 7.215], [1.32, 4.409, 7.826], [0.902, 4.403, 15.721], [7.42, 10.376, 22.4], [7.309, 8.95, 18.316], [2.166, 2.64, 24.166], [5.67, 4.011, 22.69], [2.151, 4.649, 16.738], [3.133, 6.847, 18.154], [3.922, 6.595, 23.793], [2.196, 9.083, 20.505], [2.17, 4.01, 22.693], [3.628, 8.064, 16.619], [9.169, 9.262, 22.693], [5.686, 8.862, 20.601], [5.672, 5.45, 24.217], [7.559, 2.507, 20.1], [0.406, 7.816, 20.163], [7.418, 7.85, 22.209], [0.422, 6.597, 23.793], [0.417, 7.849, 22.209], [9.17, 7.891, 24.166], [9.082, 6.529, 20.393], [2.345, 10.439, 18.792], [5.671, 0.2, 24.216], [2.07, 5.191, 18.828], [0.468, 9.271, 18.619], [9.175, 3.836, 20.573], [9.359, 1.359, 20.06], [2.167, 7.89, 24.168], [4.012, 9.098, 18.638], [2.169, 9.261, 22.694], [7.421, 6.596, 23.792], [3.914, 7.849, 22.21], [10.114, 5.42, 16.157], [0.42, 1.347, 23.791], [0.42, 10.374, 22.403], [0.489, 2.482, 20.027], [5.57, 6.406, 19.806], [0.352, 3.986, 18.674], [2.129, 6.53, 20.415], [0.416, 2.598, 22.207], [5.716, 3.397, 20.516], [7.537, 3.845, 18.545], [9.181, 5.177, 18.952], [7.315, 7.698, 20.023], [9.17, 0.2, 24.216], [3.913, 2.598, 22.207], [5.842, 5.024, 18.266], [0.421, 5.126, 22.404], [2.17, 0.199, 24.217], [2.144, 3.837, 20.524], [5.667, 2.641, 24.162], [1.626, 7.935, 15.902], [3.897, 7.671, 20.077], [2.172, 5.448, 24.218], [3.92, 1.347, 23.791], [9.167, 2.641, 24.162], [3.92, 5.125, 22.403], [5.667, 7.891, 24.165], [9.17, 4.012, 22.691], [2.117, 2.423, 14.329], [7.42, 1.348, 23.789], [3.919, 10.374, 22.403], [10.098, 7.242, 14.043], [3.95, 4.261, 18.779], [5.669, 9.262, 22.692], [3.842, 2.671, 20.078], [7.415, 2.601, 22.206], [7.63, 6.384, 18.224], [5.652, 10.398, 18.055], [9.171, 5.45, 24.216], [9.08, 9.022, 20.501], [7.421, 5.127, 22.401], [5.454, 9.007, 16.45], [10.026, 6.474, 12.257], [7.797, 4.234, 13.881], [4.177, 1.152, 18.838], [3.941, 5.12, 15.877], [9.139, 0.925, 17.181], [2.591, 0.525, 14.984], [7.782, 9.336, 14.809], [6.15, 1.265, 16.764], [2.921, 10.135, 16.72], [6.989, 0.795, 19.329], [7.261, 0.741, 10.782], [1.057, 1.461, 17.985], [5.404, 6.356, 16.861], [10.127, 9.646, 11.133], [0.396, 7.895, 17.269], [5.247, 1.601, 12.871], [6.719, 2.752, 14.5], [3.718, 6.855, 14.95], [9.915, 9.361, 14.725], [0.102, 2.983, 15.966], [8.867, 10.349, 18.854], [7.865, 6.01, 14.95], [1.946, 7.059, 14.128], [6.973, 7.748, 16.573], [1.887, 9.352, 13.748], [2.131, 1.322, 20.283], [6.945, 0.632, 12.695]]}, "run_times": ["melt and quench of 2 cells with the learned potential PET-MAD, 64 runs (171 atoms): 2,186 to 6,576 s each on 4 vCPUs (AMD EPYC, Intel Xeon).", "r²SCAN relaxation, 127 runs (171 atoms): 106 to 808 s each on 16 vCPUs (AMD EPYC, Intel Xeon).", "HSE06 single point, 4 runs (171 atoms): 643 to 748 s each on 16 vCPUs (AMD EPYC)."]}